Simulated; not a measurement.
{"formula": "ScNb3Mn8", "space_group": "Cm", "property": "magnetic moments under pressure", "method": {"name": "r²SCAN, from cells of slightly less and more volume with the shape and atoms relaxed, at 0 K", "program": "dft", "known_error": "In our tests of r²SCAN on three strongly magnetic metals, the net moment's fall with pressure was within 12% of the measured one in two of them, but three times too small in YFe₂, and in 29 crystals whose d ln m/d ln V was 1 or more, another meta-GGA found no magnetic order in half, and typically differed by a factor of two in the rest."}, "notes": ["r²SCAN can give V, Cr or Mn moments that are too large, or that the real metal lacks, and may then make it far too soft. In one test, on ten metals in which a third or more of the atoms were of those elements and had at least 1 μB, three bulk moduli were 24 to 43% below the measured ones, and the rest within 18%.", "The remaining notes are on the crystal's structure and ground state.", "A non-collinear magnetic order, of which none was calculated, may be lower.", "r²SCAN can give a metal moments that are too large, or that the real one lacks, and can choose the wrong order.", "r²SCAN's large moments on Mn made several metals' volumes over 5% too large in our tests."], "caution": "The crystal's structure or ground state is in some doubt; see the notes after the results.", "values": {"log_moment_slope_with_log_volume": 1.53, "hydrostatic_bulk_modulus_GPa": 94.0}, "structure": {"cell": {"a": 8.691, "b": 5.146, "c": 8.105, "beta": 90.3}, "sites": [["Sc", "2a", 0, 0, 0], ["Nb", "2a", 0.0129, 0, 0.3701], ["Nb", "2a", 0.3193, 0, 0.8546], ["Nb", "2a", 0.3268, 0, 0.5047], ["Mn", "2a", 0.4895, 0, 0.1943], ["Mn", "2a", 0.6578, 0, 0.9335], ["Mn", "2a", 0.6698, 0, 0.4344], ["Mn", "2a", 0.8358, 0, 0.6851], ["Mn", "4b", 0.0756, 0.2474, 0.6797], ["Mn", "4b", 0.2523, 0.2467, 0.1826]], "relaxed_in": "r²SCAN", "starting_structure": "a calculated one from the Alexandria database"}, "ground_state": {"method": "r²SCAN", "program": "dft", "energy_above_hull_meV_per_atom": 7, "magnetic_order": "antiferromagnetic"}, "notes_on_the_results": {"notes": ["With 2% less and more volume (steps of 0.02 in ln V), and the shape and atoms relaxed, in the same magnetic order, the pressure changes by +1.95 and −1.81 GPa, which is a bulk modulus of 94.0 GPa. Each 1% of volume changes a by 0.34%, b by 0.35% and c by 0.31%, and the angles too.", "The integral of the spin density's size, which is 2.35 μB per atom, changes by −3.14% when squeezed and by +2.97% when stretched, so d ln m/d ln V is 1.53.", "The remaining notes are on the crystal's structure and ground state.", "The crystal's relaxation began in space group P3m1 with 12 atoms in the primitive cell, and didn't keep that symmetry.", "Against the structure on which the magnetic orders were first compared, the lowest one's relaxation strains the crystal by up to 2.3% and shifts atoms by up to 0.16 Å."]}, "run_times": {"this_property": ["r²SCAN relaxation in a fixed cell, 7 runs (24 atoms, 240 k-points, spin-polarised): from 2.4 min (3 steps) to 4.3 min (6 steps) on 16 vCPUs (AMD EPYC), summing to 22 min."]}}